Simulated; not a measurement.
{"formula": "Cs2Bi2MnS5", "space_group": "Pnma", "property": "band gap and magnetic moments under pressure", "method": {"name": "r²SCAN+rVV10, from cells of slightly less and more volume with the shape and atoms relaxed, at 0 K", "program": "dft", "known_error": "In our tests of r²SCAN on nine mostly stiff crystals without moments, the gap's dE/d ln V was on average 1.0 eV from the measured one and its dE/dP 7 meV per GPa, though a soft crystal's error per GPa can be many times that, and those tests say nothing of a magnet's slopes."}, "notes": ["The slopes leave out spin–orbit coupling, which can change them.", "The remaining notes are on the crystal's structure and ground state.", "Without spin–orbit coupling, the gap in r²SCAN+rVV10 of a compound of Pb, Bi or Po can be far wider than the real one, as it is in PbTe and Bi₂Te₃.", "With spin–orbit coupling a gap in r²SCAN+rVV10 is usually too narrow, so it needn't be nearer the real one than the gap without.", "r²SCAN+rVV10 can choose the wrong magnetic order, or give one to a crystal that really has none."], "caution": "Some of these results are doubtful; see the notes after them.", "structure": {"cell": {"a": 15.835, "b": 4.121, "c": 18.28}, "sites": [["Cs", "4c", 0.0069, 0.25, 0.1233], ["Cs", "4c", 0.4626, 0.25, 0.8831], ["Bi", "4c", 0.2529, 0.25, 0.5169], ["Bi", "4c", 0.2923, 0.25, 0.1973], ["Mn", "4c", 0.2083, 0.25, 0.8549], ["S", "4c", 0.1067, 0.25, 0.7557], ["S", "4c", 0.139, 0.25, 0.9722], ["S", "4c", 0.2123, 0.25, 0.3446], ["S", "4c", 0.3186, 0.25, 0.6491], ["S", "4c", 0.3652, 0.25, 0.0616]], "relaxed_in": "r²SCAN+rVV10", "starting_structure": "a calculated one from the Materials Project"}, "values": {"gap_slope_with_pressure_meV_per_GPa": null, "gap_slope_with_log_volume_eV": null, "least_direct_gap_slope_with_log_volume_eV": -0.3, "log_moment_slope_with_log_volume": 0.04, "hydrostatic_bulk_modulus_GPa": 33.1}, "ground_state": {"method": "r²SCAN+rVV10", "program": "dft", "energy_above_hull_meV_per_atom": 1, "band_gap_eV": 1.81, "band_gap_with_spin_orbit_eV": 1.25, "magnetic_order": "antiferromagnetic"}, "notes_on_the_results": {"notes": ["With 2% less and more volume (steps of 0.02 in ln V), and the shape and atoms relaxed, in the same magnetic order, the pressure changes by +0.70 and −0.63 GPa, which is a bulk modulus of 33.1 GPa. Each 1% of volume changes a by 0.37%, b by 0.27% and c by 0.36%.", "The r²SCAN+rVV10 gap changes by +18 meV when squeezed and by −33 meV when stretched. Those make no single slope, as the bottom of the conduction bands moves to another k-point when squeezed. The squeezed side alone gives a dE/d ln V of −0.88 eV and the stretched side −1.65, and neither counts as a result.", "The least direct gap changes by +5 meV when squeezed and by −7 meV when stretched, so its dE/d ln V is −0.30 eV and its dE/dP is 9.0 meV per GPa.", "The integral of the spin density's size, which is 0.49 μB per atom, changes by −0.08% when squeezed and by +0.07% when stretched, so d ln m/d ln V is 0.04.", "A slope of under 1 eV in the volume is within the method's error, so even its sign is unsure.", "The remaining notes are on the crystal's structure and ground state.", "The ground state's band edges weren't searched for again with spin–orbit coupling, so its gap with that may be too wide."]}, "run_times": {"this_property": ["r²SCAN+rVV10 relaxation in a fixed cell, 9 runs (80 atoms, 20 k-points, spin-polarised): from 2.5 min (3 steps) to 15 min (6 steps) on 16 vCPUs, summing to 72 min.", "r²SCAN+rVV10 single point with band energies, 3 runs (80 atoms, 20 k-points, spin-polarised): from 2.5 min to 7.3 min (both of those: bands at 24 k-points) on 16 vCPUs, summing to 14 min.", "Together these used 23 vCPU-hours."]}}